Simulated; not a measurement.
{"formula": "Na2ZnP2O7", "space_group": "P4_2/mnm", "property": "orbital make-up of the electronic states", "method": {"name": "r²SCAN, with Löwdin's projections of the states", "program": "our DFT code", "known_error": "In our tests on 61 crystals, our DFT code and VASP agreed within 0.05 eV on a centre and 1 point on a share nine times in ten, but another choice of orbitals often changes a share by 10 to 60% of itself, and typically moves a centre by 0.1 eV, or by 0.3 for an early metal's d and 0.7 for a metal's p."}, "notes": ["Our DFT code projects the states on free atoms' orbitals, made orthogonal by Löwdin's method, and our own script averages over energy, so counts and shares are approximate.", "A shell's centre is the mean energy of the middle 80% of its filled states, over all its element's atoms, and its marks are the means around their 10% and 90% points. Its count includes its share of the bonds, so a formally empty shell has one too.", "What a shell has below the lowest energy that is counted, as in the 2s bands of N, O and F, is left out, so its count can be short.", "In our tests against measurement (in arXiv:1505.05245 and arXiv:2007.11150), r²SCAN put the d states of Zn and Cd 1.6 to 3.2 eV too high.", "Energies are from the valence-band top, and states are counted down to −12 eV, or −17 for Zn 3d. A shell may have gaps between its marks, so its centre is a mean and needn't be a level. Weight in a distant band can pull a mark far out, and the centre too.", "The shares of the highest filled and the lowest empty state are means over any states that are degenerate with them. Those within 0.3 eV can differ, since a flatter band nearby can outweigh that state.", "The remaining notes are on the crystal's structure and ground state.", "A real form can lie above another if it is made at high pressure or temperature. DFT can also misrank two forms, as r²SCAN puts rutile above anatase, and hcp Co above bcc.", "The gap in r²SCAN is typically 20 to 30% too narrow, by our tests."], "caution": "Some of these results are doubtful; see the notes after them.", "values": {"filled_shells": {"Zn 3d": {"electrons_per_atom": 9.9, "centre_eV": -3.86, "lower_mark_eV": -5.5, "upper_mark_eV": -1.7}, "P 3p": {"electrons_per_atom": 1.1, "centre_eV": -5.25, "lower_mark_eV": -8.9, "upper_mark_eV": -2.4}, "O 2p": {"electrons_per_atom": 5.1, "centre_eV": -2.95, "lower_mark_eV": -6.5, "upper_mark_eV": -0.7}}, "shares_within_0.3_eV_of_the_valence_band_top_percent": {"O 2p": 88, "Zn 3d": 10, "the rest": 1}, "shares_within_0.3_eV_of_the_conduction_band_bottom_percent": {"O 2p": 4, "the rest": 96}, "shares_of_the_highest_filled_state_percent": {"O 2p": 88, "Zn 3d": 10, "the rest": 1}, "shares_of_the_lowest_empty_state_percent": {"O 2p": 2, "the rest": 98}}, "structure": {"cell": {"a": 7.717, "c": 10.242}, "sites": [["Na", "4f", 0.1442, 0.1442, 0], ["Na", "4g", 0.3066, 0.6934, 0], ["Zn", "4d", 0, 0.5, 0.25], ["P", "8j", 0.3612, 0.3612, 0.2096], ["O", "4e", 0, 0, 0.3476], ["O", "8j", 0.3633, 0.3633, 0.3561], ["O", "16k", 0.0808, 0.692, 0.3547]], "relaxed_in": "r²SCAN", "starting_structure": "a calculated one from the Materials Project"}, "ground_state": {"method": "r²SCAN", "program": "our DFT code", "energy_above_hull_meV_per_atom": 9, "magnetic_order": "none"}, "notes_on_the_results": {"notes": ["The rest of the states lies in shells that aren't named, such as most elements' outer s, or in no orbital, as between the atoms. At the conduction-band bottom it is so large that the named shells are a poor description. Most metals' empty p shells aren't projected on, so their neighbours' counts and shares take in part of that weight.", "The remaining notes are on the crystal's structure and ground state.", "The crystal lies 9 meV per atom above another structure of this formula, one from the Materials Project in space group P2_1/c."]}, "run_times": {"this_property": ["Our DFT code, r²SCAN single point with density of states (48 atoms, 48 k-points, 294-point k-mesh for the density of states): 48 s on 16 vCPUs (AMD EPYC)."]}}